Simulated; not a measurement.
{"formula": "NiSn(BO3)2", "space_group": "R-3", "property": "electric field gradients and quadrupole couplings", "method": {"name": "r²SCAN+U (U = 2.4 eV on Ni)", "program": "our DFT code", "known_error": "In our tests on 74 crystals, none a known magnet or with a U, 83 quadrupole couplings lay typically 10% from the measured ones, but small ones can be far off, and in four salts with nearly degenerate d orbitals Fe's Mössbauer splittings were mostly 1.6 to 3 times too large."}, "notes": ["The gradients are for atoms at rest. Vzz is the tensor's principal value of largest size. A coupling is the size of eQVzz/h, for the isotope's tabulated quadrupole moment Q (Stone, IAEA, INDC(NDS)-0833, 2021).", "Spin–orbit coupling is left out, which can move the gradients at and beside Sn. In our tests it moved some heavy elements' by next to nothing, and Bi's in Bi₂Se₃ by over half.", "The gradient at Ni is less sure than the known error says. In our repeats of gradients over 0.3 × 10²¹ V/m² that passed our other checks, our DFT code's and VASP's sizes differed by over a quarter at 17 of 48 sites of Ni and 12 of 44 of Ir, against 4% of all others.", "The gradients are those of the magnetic state, whose order, uneven filling of the orbitals or slight distortion can give a site a gradient or an asymmetry that the structure's symmetry forbids. Where it makes a site's atoms differ, the largest is given. An NQR line leaves out the hyperfine field of that order, which would split it.", "The remaining notes are on the crystal's structure and ground state.", "In our tests on oxides of divalent Mn or Ni, the gap in r²SCAN with a U was mostly too narrow, by up to 1.8 eV.", "r²SCAN+U can choose the wrong magnetic order, or give one to a crystal that really has none."], "caution": "The crystal's structure or ground state is in some doubt; see the notes after the results.", "values": {"sites": {"Ni": {"Vzz_1e21_V_per_m2": -0.49, "asymmetry": 0.0, "isotope": "61Ni", "quadrupole_coupling_size_MHz": 1.92, "highest_NQR_line_MHz": 0.958}, "Sn": {"Vzz_1e21_V_per_m2": -2.72, "asymmetry": 0.0}, "B": {"Vzz_1e21_V_per_m2": 2.79, "asymmetry": 0.0, "Vzz_axis": "along c", "isotope": "11B", "quadrupole_coupling_size_MHz": 2.74, "highest_NQR_line_MHz": 1.37}, "O": {"Vzz_1e21_V_per_m2": -8.92, "asymmetry": 0.48, "isotope": "17O", "quadrupole_coupling_size_MHz": 5.52, "highest_NQR_line_MHz": 1.59}}}, "structure": {"cell": {"a": 4.707, "c": 14.809}, "sites": [["Ni", "3a", 0, 0, 0], ["Sn", "3b", 0, 0, 0.5], ["B", "6c", 0, 0, 0.2495], ["O", "18f", -0.0016, 0.2915, 0.7509]], "relaxed_in": "r²SCAN+U (U = 2.4 eV on Ni)", "starting_structure": "a calculated one from the Open Quantum Materials Database"}, "ground_state": {"method": "r²SCAN+U", "program": "our DFT code", "energy_above_hull_meV_per_atom": 0, "magnetic_order": "ferromagnetic", "kind_of_order_is_decided_in_this_method": false}, "notes_on_the_results": {"notes": ["By Löwdin's projections, B's p orbital along the axis of Vzz holds 0.50 electrons, and the two across it 0.64 each on average. These counts move charge from anions to cations, so they compare only between sites with like neighbours, and to about 0.03 electron. In our tests an imbalance of under 0.2 electron followed the gradient poorly.", "The remaining notes are on the crystal's structure and ground state.", "The magnetic order is undecided, since the lowest states are too close to rank with confidence.", "The gap depends on the order: in r²SCAN+U and on the same k-points, another state, with opposed spins and no net moment, has a gap that is 0.15 eV wider."]}, "run_times": {"this_property": ["Our DFT code, r²SCAN+U single point with electric field gradients (10 atoms, 8×8×8 k-mesh, spin-polarised): 14 s on 16 vCPUs (AMD EPYC).", "Our DFT code, r²SCAN+U single point (10 atoms, 8×8×8 k-mesh, spin-polarised): 19 s on 16 vCPUs (AMD EPYC).", "Together these used 8.8 vCPU-minutes."]}}